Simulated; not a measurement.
{"formula": "LiY3Rh2", "space_group": "P-3m1", "property": "plasma frequency and Fermi velocity", "method": {"name": "r²SCAN", "program": "The DFT code and BoltzTraP2 26.3.1", "known_error": "In our tests on 28 metals, its plasma frequencies missed the measured ones by 13% in the median and were mostly too high, most of all in the magnets Fe and FeSn, at 1.7 and 2.6 times the measured."}, "notes": ["BoltzTraP2 interpolated the bands from 619 irreducible k-points. The sums over the Fermi surface are at 300 K, without spin–orbit coupling. The plasma frequency is Drude's, unscreened. All electrons are taken to have one mean free path λ, which isn't calculated. Correlations that make electrons heavier are left out."], "structure": {"cell": {"a": 4.868, "c": 12.195}, "sites": [["Li", "2d", "1/3", "2/3", 0.1714], ["Y", "2c", 0, 0, 0.2599], ["Y", "2d", "1/3", "2/3", 0.4234], ["Y", "2d", "1/3", "2/3", 0.9176], ["Rh", "1a", 0, 0, 0], ["Rh", "1b", 0, 0, 0.5], ["Rh", "2d", "1/3", "2/3", 0.6696]], "relaxed_in": "r²SCAN", "starting_structure": "a calculated one from the Alexandria database"}, "values": {"plasma_frequency_eV": 3.49, "rms_fermi_velocity_1e5_m_per_s": 4.45, "resistivity_times_mean_free_path_1e-16_ohm_m2": 19.0, "lowest_plasma_frequency_eV": 3.45, "highest_plasma_frequency_eV": 3.51, "resistivity_times_mean_free_path_along_best_axis_1e-16_ohm_m2": 18.8, "resistivity_times_mean_free_path_along_worst_axis_1e-16_ohm_m2": 19.1}, "ground_state": {"method": "r²SCAN", "program": "dft", "energy_above_hull_meV_per_atom": 18, "magnetic_order": "none"}, "notes_on_the_results": {"notes": ["The plasma frequency is 3.51 eV in the ab plane and 3.45 along c, with a root mean square of 3.49. On their own k-mesh, these sums have 0.49 states per eV and atom at the Fermi level.", "The resistivity times λ is 19.1 × 10⁻¹⁶ Ω m² in the ab plane and 18.8 along c, with a harmonic mean of 19.0."]}, "run_times": {"this_property": ["r²SCAN single point with band energies, 7 runs (12 atoms, 243 k-points): from 6 s (bands at 100 k-points) to 32 s (bands at 320 k-points) on 16 vCPUs, summing to 1.8 min.", "BoltzTraP2, band interpolation and Boltzmann transport, 4 runs (12 atoms, 5 bands): from 3 s (50 irreducible k-points) to 5 s (619 irreducible k-points) on 4 vCPUs (Intel Xeon), summing to 14 s.", "Together these used 29 vCPU-minutes."]}}